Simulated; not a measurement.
{"material": "Sn(100) on TiSi₂(111) (C54 structure)", "family": "metal films on silicides and a germanide", "design": {"metal": "Sn(100)", "substrate": "TiSi2(111)"}, "interface": "Sn(100) on TiSi₂(111) (C54 structure)", "metal_structure": "β-tin", "model": "A clean film on a clean face, at 0 K. It is strained to a common cell with at least six of its atoms to a layer, and never to a smaller one or a multiple of that, even where the two lattices match, so it usually meets the face at many different sites. The work of adhesion is the work to part them, or twice the metal's surface energy if that is less. The contact angle follows from it by the Young–Dupré equation.", "method": "r²SCAN+rVV10 with PAW at 450 eV, in the DFT code. The learned potential PET-MAD searched for the face's reconstruction and the film's placing, and DFT relaxed the lowest that it found, with the ceramic's lower half held and the film's outer layers rigid. There is no dipole correction. Each material's crystal and surface energy, and an insulator's band edges, were calculated once beforehand, and aren't among this design's timed runs.", "check_against_measurements": {"summary": "No measurement of wetting was found for these crystals, so the values are unchecked. On insulating oxides and halides, the same method's changes were 0.73 J/m² off, against 0.84 for predicting none.", "properties": {}}, "caution": "Some of these results are doubtful; see the notes after them.", "work_of_adhesion_J_per_m2": 1.19, "work_to_part_J_per_m2": 1.2, "work_to_part_before_sides_relax_J_per_m2": 1.58, "work_to_part_by_PET_MAD_J_per_m2": 0.89, "given_back_as_sides_relax_J_per_m2": {"film": 0.31, "ceramic": 0.07}, "contact_angle_degrees": 0, "metal_surface_energy_J_per_m2": 0.59, "ceramic_surface_energy_mean_of_both_faces_J_per_m2": 1.87, "first_layer_above_highest_ceramic_atom_angstrom": 1.97, "first_layer_to_nearest_ceramic_atom": {"Sn–Si": {"least_angstrom": 2.74, "mean_angstrom": 2.81, "film_atoms": 10, "film_atoms_near_the_least": 10, "near_means_within_angstrom": 0.35}, "Sn–Ti": {"least_angstrom": 3.02, "mean_angstrom": 3.51, "film_atoms": 10, "film_atoms_near_the_least": 6, "near_means_within_angstrom": 0.35}}, "in_the_top_angstrom_of_a_cell_of_the_bare_face": "2 Si and 1 Ti", "area_angstrom2": 89.8, "film_principal_strains": [0.0118, -0.0408], "angle_as_laid_between_film_shortest_in_plane_bond_and_face_shortest_repeat_degrees": 38.6, "k_mesh": [4, 2, 1], "crystals": ["TiSi₂ is indexed in Fddd, with a = 4.771 Å, b = 8.210 Å, c = 8.514 Å, as DFT relaxed it. It started from the Crystallography Open Database's entry 1532210, which PET-MAD relaxed first."], "structure_relaxed_by_PET_MAD": {"cell_angstrom": [[-3.549, 4.73, 0.0], [-11.892, -9.46, 0.0], [0.0, 0.0, 32.465]], "elements": ["Si", "Si", "Si", "Si", "Si", "Si", "Si", "Si", "Ti", "Ti", "Ti", "Ti", "Ti", "Ti", "Ti", "Ti", "Si", "Si", "Si", "Si", "Si", "Si", "Si", "Si", "Si", "Si", "Si", "Si", "Si", "Si", "Si", "Si", "Ti", "Ti", "Ti", "Ti", "Ti", "Ti", "Ti", "Ti", "Si", "Si", "Si", "Si", "Si", "Si", "Si", "Si", "Si", "Si", "Si", "Si", "Si", "Si", "Si", "Si", "Ti", "Ti", "Ti", "Ti", "Ti", "Ti", "Ti", "Ti", "Si", "Si", "Si", "Si", "Si", "Si", "Si", "Si", "Sn", "Sn", "Sn", "Sn", "Sn", "Sn", "Sn", "Sn", "Sn", "Sn", "Sn", "Sn", "Sn", "Sn", "Sn", "Sn", "Sn", "Sn", "Sn", "Sn", "Sn", "Sn", "Sn", "Sn", "Sn", "Sn", "Sn", "Sn", "Sn", "Sn", "Sn", "Sn", "Sn", "Sn", "Sn", "Sn", "Sn", "Sn", "Sn", "Sn"], "positions_angstrom": [[-9.618, -2.09, 5.5], [-4.87, -2.09, 5.5], [-3.672, 2.64, 5.5], [-10.816, -6.82, 5.5], [-8.339, -4.016, 6.138], [-7.14, 0.714, 6.138], [-2.392, 0.714, 6.138], [-13.086, -4.016, 6.138], [-7.182, -1.746, 6.47], [-2.434, -1.746, 6.47], [-13.128, -6.477, 6.47], [-8.38, -6.477, 6.47], [-6.009, -4.522, 7.251], [-4.811, 0.208, 7.251], [-11.955, -9.253, 7.251], [-10.757, -4.522, 7.251], [-9.552, -2.315, 7.841], [-4.804, -2.315, 7.841], [-3.605, 2.415, 7.841], [-10.75, -7.046, 7.841], [-7.161, -0.378, 8.609], [-2.413, -0.378, 8.609], [-13.107, -5.108, 8.609], [-8.36, -5.108, 8.609], [-7.238, -2.9, 8.888], [-6.039, 1.83, 8.888], [-13.184, -7.63, 8.888], [-11.986, -2.9, 8.888], [-9.595, -0.939, 9.843], [-4.847, -0.939, 9.843], [-3.648, 3.791, 9.843], [-10.793, -5.669, 9.843], [-9.564, -3.48, 10.164], [-4.817, -3.48, 10.164], [-3.618, 1.25, 10.164], [-10.763, -8.21, 10.164], [-7.2, -1.562, 11.085], [-2.448, -1.57, 11.089], [-13.144, -6.296, 11.08], [-8.398, -6.294, 11.077], [-7.159, -4.106, 11.394], [-5.967, 0.625, 11.398], [-1.212, 0.627, 11.4], [-11.908, -4.103, 11.396], [-9.533, -2.14, 12.363], [-4.764, -2.141, 12.374], [-3.563, 2.602, 12.372], [-10.721, -6.868, 12.369], [-9.621, -4.638, 12.608], [-8.425, 0.103, 12.62], [-3.676, 0.121, 12.594], [-14.356, -4.629, 12.604], [-7.214, -2.749, 13.397], [-5.948, 1.963, 13.434], [-13.131, -7.465, 13.416], [-11.958, -2.739, 13.409], [-6.004, -0.539, 13.99], [-1.224, -0.503, 13.976], [-11.938, -5.236, 13.954], [-7.214, -5.243, 13.948], [-9.603, -3.38, 14.798], [-4.856, -3.365, 14.83], [-3.652, 1.353, 14.839], [-10.777, -8.106, 14.803], [-8.444, -1.13, 15.023], [-3.589, -1.183, 14.843], [-14.339, -5.868, 15.021], [-9.633, -5.846, 15.083], [-7.225, -3.122, 15.791], [-6.043, 1.38, 15.868], [-13.14, -7.878, 15.831], [-11.949, -3.065, 15.823], [-13.677, -4.446, 17.688], [-16.185, -6.271, 17.212], [-18.803, -7.685, 18.447], [-20.958, -9.596, 17.565], [-23.052, -11.628, 18.317], [-11.937, -6.821, 18.116], [-14.711, -8.881, 17.953], [-17.174, -10.484, 17.044], [-19.376, -12.075, 18.554], [-21.573, -14.221, 17.737], [-10.587, -5.522, 21.065], [-12.961, -7.438, 21.006], [-15.336, -9.304, 20.959], [-17.665, -11.158, 21.08], [-20.153, -13.158, 21.22], [-12.75, -3.466, 20.895], [-15.079, -5.333, 21.102], [-17.405, -7.182, 21.148], [-19.888, -9.136, 21.114], [-22.21, -10.997, 21.169], [-13.414, -3.989, 24.032], [-15.793, -5.881, 24.032], [-18.171, -7.773, 24.032], [-20.55, -9.665, 24.032], [-22.928, -11.557, 24.032], [-12.234, -6.827, 24.032], [-14.613, -8.719, 24.032], [-16.991, -10.611, 24.032], [-19.37, -12.503, 24.032], [-21.748, -14.395, 24.032], [-10.45, -5.408, 26.965], [-12.829, -7.3, 26.965], [-15.207, -9.192, 26.965], [-17.586, -11.084, 26.965], [-19.964, -12.976, 26.965], [-12.82, -3.516, 26.965], [-15.198, -5.408, 26.965], [-17.577, -7.3, 26.965], [-19.955, -9.192, 26.965], [-22.334, -11.084, 26.965]]}, "structure_relaxed_by_DFT": {"cell_angstrom": [[-3.549, 4.73, 0.0], [-11.892, -9.46, 0.0], [0.0, 0.0, 32.465]], "elements": ["Si", "Si", "Si", "Si", "Si", "Si", "Si", "Si", "Ti", "Ti", "Ti", "Ti", "Ti", "Ti", "Ti", "Ti", "Si", "Si", "Si", "Si", "Si", "Si", "Si", "Si", "Si", "Si", "Si", "Si", "Si", "Si", "Si", "Si", "Ti", "Ti", "Ti", "Ti", "Ti", "Ti", "Ti", "Ti", "Si", "Si", "Si", "Si", "Si", "Si", "Si", "Si", "Si", "Si", "Si", "Si", "Si", "Si", "Si", "Si", "Ti", "Ti", "Ti", "Ti", "Ti", "Ti", "Ti", "Ti", "Si", "Si", "Si", "Si", "Si", "Si", "Si", "Si", "Sn", "Sn", "Sn", "Sn", "Sn", "Sn", "Sn", "Sn", "Sn", "Sn", "Sn", "Sn", "Sn", "Sn", "Sn", "Sn", "Sn", "Sn", "Sn", "Sn", "Sn", "Sn", "Sn", "Sn", "Sn", "Sn", "Sn", "Sn", "Sn", "Sn", "Sn", "Sn", "Sn", "Sn", "Sn", "Sn", "Sn", "Sn", "Sn", "Sn"], "positions_angstrom": [[-9.618, -2.09, 5.5], [-4.87, -2.09, 5.5], [-3.672, 2.64, 5.5], [-10.816, -6.82, 5.5], [-8.339, -4.016, 6.138], [-7.14, 0.714, 6.138], [-2.392, 0.714, 6.138], [-13.086, -4.016, 6.138], [-7.182, -1.746, 6.47], [-2.434, -1.746, 6.47], [-13.128, -6.477, 6.47], [-8.38, -6.477, 6.47], [-6.009, -4.522, 7.251], [-4.811, 0.208, 7.251], [-11.955, -9.253, 7.251], [-10.757, -4.522, 7.251], [-9.552, -2.315, 7.841], [-4.804, -2.315, 7.841], [-3.605, 2.415, 7.841], [-10.75, -7.046, 7.841], [-7.161, -0.378, 8.609], [-2.413, -0.378, 8.609], [-13.107, -5.108, 8.609], [-8.36, -5.108, 8.609], [-7.238, -2.9, 8.888], [-6.039, 1.83, 8.888], [-13.184, -7.63, 8.888], [-11.986, -2.9, 8.888], [-9.595, -0.939, 9.843], [-4.847, -0.939, 9.843], [-3.648, 3.791, 9.843], [-10.793, -5.669, 9.843], [-9.564, -3.48, 10.164], [-4.817, -3.48, 10.164], [-3.618, 1.25, 10.164], [-10.763, -8.21, 10.164], [-7.218, -1.558, 11.076], [-2.468, -1.562, 11.073], [-13.16, -6.29, 11.064], [-8.416, -6.29, 11.064], [-7.179, -4.101, 11.388], [-5.982, 0.633, 11.405], [-1.23, 0.633, 11.397], [-11.928, -4.095, 11.397], [-9.561, -2.138, 12.343], [-4.793, -2.142, 12.354], [-3.591, 2.604, 12.349], [-10.744, -6.866, 12.348], [-9.62, -4.648, 12.612], [-8.423, 0.091, 12.632], [-3.67, 0.094, 12.612], [-14.351, -4.645, 12.612], [-7.199, -2.76, 13.422], [-5.95, 1.968, 13.47], [-13.144, -7.463, 13.422], [-11.958, -2.749, 13.438], [-6.023, -0.548, 13.978], [-1.24, -0.509, 13.963], [-11.956, -5.255, 13.952], [-7.242, -5.265, 13.946], [-9.623, -3.407, 14.815], [-4.869, -3.372, 14.848], [-3.651, 1.349, 14.835], [-10.781, -8.124, 14.814], [-8.43, -1.159, 15.006], [-3.569, -1.187, 14.924], [-14.326, -5.881, 15.046], [-9.597, -5.89, 15.074], [-7.241, -3.183, 15.817], [-6.035, 1.314, 15.898], [-13.131, -7.906, 15.81], [-11.934, -3.13, 15.858], [-13.652, -4.461, 17.72], [-16.18, -6.366, 17.219], [-18.824, -7.726, 18.475], [-21.0, -9.589, 17.555], [-23.082, -11.611, 18.355], [-12.008, -6.912, 18.109], [-14.722, -9.002, 17.84], [-17.244, -10.588, 17.065], [-19.482, -12.088, 18.58], [-21.691, -14.266, 17.749], [-10.583, -5.541, 20.982], [-12.953, -7.444, 20.976], [-15.313, -9.338, 20.848], [-17.635, -11.186, 21.026], [-20.125, -13.231, 21.204], [-12.723, -3.471, 20.835], [-15.02, -5.304, 21.14], [-17.347, -7.183, 21.09], [-19.824, -9.157, 21.09], [-22.123, -11.025, 21.152], [-13.446, -4.035, 24.0], [-15.825, -5.927, 24.0], [-18.203, -7.819, 24.0], [-20.582, -9.711, 24.0], [-22.96, -11.603, 24.0], [-12.266, -6.873, 24.0], [-14.645, -8.765, 24.0], [-17.023, -10.657, 24.0], [-19.402, -12.549, 24.0], [-21.78, -14.441, 24.0], [-10.482, -5.454, 26.933], [-12.861, -7.346, 26.933], [-15.239, -9.238, 26.933], [-17.618, -11.13, 26.933], [-19.996, -13.022, 26.933], [-12.852, -3.562, 26.933], [-15.23, -5.454, 26.933], [-17.609, -7.346, 26.933], [-19.987, -9.238, 26.933], [-22.366, -11.13, 26.933]]}, "work_of_adhesion_is_capped": "The calculated work to part is larger than the metal's own work of cohesion, so the work of adhesion is the latter. The work to part is the interface's, and a margin of under about 0.1 J/m² doesn't settle which would break first.", "notes_on_the_results": {"warnings": ["The first layer has been pulled out of shape. For 2 of its 10 Sn, the nearest atom of the film's other layers is 4.02 to 4.12 Å away, against 3.03 Å as it was laid. Parting the film just behind that layer wasn't calculated."]}, "run_times": ["search of a film's placings with PET-MAD (112 atoms): 96 s on 16 vCPUs (AMD EPYC).", "r²SCAN+rVV10 relaxation of a slab, 5 runs (40 to 112 atoms): 69 to 529 s each on 16 vCPUs (AMD EPYC)."]}